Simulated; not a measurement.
{"formula": "ScTi2Sn", "space_group": "Cmcm", "property": "Mössbauer parameters", "of": {"nucleus": "119Sn"}, "method": {"name": "r²SCAN", "program": "dft", "known_error": "In our tests its isomer shifts missed 27 measured ones by 0.12 mm/s on average, and its splittings were typically a quarter off, and too large for tin(II)."}, "notes": ["The parameters are for atoms at rest. Velocities are for the γ ray of 23.87 keV. The splitting has the sign of eQVzz, for the excited level's tabulated quadrupole moment Q of −132 mb (Stone, IAEA, INDC(NDS)-0833, 2021).", "The isomer shift is against CaSnO₃ or SnO₂, from the density at the nucleus by a straight line that is fitted to the measured shifts of 27 sites. How well it ranks similar crystals hasn't been tested.", "Spin–orbit coupling is left out, which can move the gradients at and beside Sn. In our tests it moved some heavy elements' by next to nothing, and Bi's in Bi₂Se₃ by over half."], "structure": {"cell": {"a": 4.087, "b": 19.675, "c": 4.085}, "sites": [["Sc", "4c", 0, 0.188, 0.25], ["Ti", "4c", 0, 0.5492, 0.25], ["Ti", "4c", 0, 0.9494, 0.25], ["Sn", "4c", 0, 0.3409, 0.25]], "relaxed_in": "r²SCAN", "starting_structure": "a calculated one from the Alexandria database"}, "values": {"sites": {"Sn": {"isomer_shift_mm_per_s": 1.74, "quadrupole_splitting_mm_per_s": -0.08, "Vzz_1e21_V_per_m2": 0.9, "asymmetry": 0.76, "Vzz_axis": "along b (towards a neighbouring Sc)"}}}, "ground_state": {"method": "r²SCAN", "program": "dft", "energy_above_hull_meV_per_atom": 0, "magnetic_order": "none"}, "notes_on_the_results": {"notes": ["By Löwdin's projections, Sn's valence shell holds 1.44 s and 3.58 p electrons, of which the p orbital along the axis of Vzz holds 1.22 electrons, and the two across it 1.18 each on average. These counts move charge from anions to cations, so they compare only between sites with like neighbours, and to about 0.03 electron. In our tests an imbalance of under 0.2 electron followed the gradient poorly. In a few test crystals an s electron was worth about +3.6 mm/s of shift, and a p electron −0.4."]}, "run_times": {"this_property": ["r²SCAN single point with electric field gradients, 2 runs (8 atoms): 13 s (1,152 k-points) and 21 s (2,520 k-points) on 16 vCPUs (AMD EPYC).", "r²SCAN single point (8 atoms, 560 k-points): 33 s on 4 vCPUs (AMD EPYC).", "Together these used 11 vCPU-minutes."]}}